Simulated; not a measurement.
{"formula": "Ti5FeCo6", "space_group": "Immm", "property": "magnetic ground state among collinear orders", "method": {"name": "r²SCAN", "program": "dft", "known_error": "On metals of V to Ni other than oxides and halides in our tests, it told rightly whether a magnet has a net moment or is an antiferromagnet in 82 of 96, made strong magnets' net moments 14% too large on average, and gave moments to 13 of 22 that have no magnetic order. Its competing phases and elements may have used any of our builds. Put on one zero, their energies agreed within 0.13 meV per atom in nine of ten, but about one magnetic run in fifty ended in another state."}, "notes": ["The moments are spins alone, and a site's is that within a sphere whose radius is about 0.4 of its atom's shortest bond.", "A label such as Ti1 counts that element's sites, in the structure's order.", "The polarisation is averaged over about 0.1 eV.", "Moments that are too large can reverse the polarisation's sign, as they do in iron.", "r²SCAN puts the magnetic metals Cr, Fe and Co too low in energy beside many of their compounds, so one that has been made can seem unstable, most of all where that element is among its competing phases.", "In our tests r²SCAN made most magnetic metals' net moments too large, a few by over half. A weak moment can be several times too large, and even a large one may not be real."], "caution": "Some of these results are doubtful; see the notes after them.", "values": {"magnetic_order": "ferromagnetic", "kind_of_order_is_decided_in_this_method": true, "net_moment_μB_per_formula_unit": 9.15, "magnetisation_T": 0.68, "site_moments_μB": {"Ti1": -0.26, "Ti2": -0.28, "Ti3": -0.31, "Fe": 3.22, "Co1": 1.52, "Co2": 1.47}, "spin_polarisation_at_fermi_level_percent": 58, "list_of_orders": [{"order": "parallel spins", "energy_meV_per_magnetic_atom": 0}, {"order": "spins opposed in none of the Co2–Fe pairs at 2.55 Å, none of the Co1–Fe pairs at 2.56 Å, 2/3 of the Co2–Co2 pairs at 2.98 Å and none of the Co1–Co1 pairs at 2.98 Å", "energy_meV_per_magnetic_atom": 37}, {"order": "spins opposed in none of the Co2–Fe pairs at 2.55 Å, none of the Co1–Fe pairs at 2.56 Å, 2/3 of the Co2–Co2 pairs at 2.98 Å and all of the Co1–Co1 pairs at 2.98 Å", "energy_meV_per_magnetic_atom": 57}, {"order": "spins opposed in all of the Co2–Fe pairs at 2.55 Å, none of the Co1–Fe pairs at 2.56 Å, none of the Co2–Co2 pairs at 2.98 Å and none of the Co1–Co1 pairs at 2.98 Å", "energy_meV_per_magnetic_atom": 167}]}, "structure": {"cell": {"a": 4.191, "b": 5.924, "c": 12.58}, "sites": [["Ti", "2a", 0, 0, 0], ["Ti", "4i", 0, 0, 0.336], ["Ti", "4j", 0.5, 0, 0.1674], ["Fe", "2d", 0.5, 0, 0.5], ["Co", "4h", 0, 0.2482, 0.5], ["Co", "8l", 0, 0.2512, 0.1656]], "relaxed_in": "r²SCAN", "starting_structure": "a calculated one from the Alexandria database"}, "ground_state": {"method": "r²SCAN", "program": "dft", "energy_above_hull_meV_per_atom": 14}, "notes_on_the_results": {"notes": ["By their coarse meshes of k-points, the list's energies can be several meV off.", "The opposed moments on Ti are too small to count in the order's name, and over 0.5 μB they would make it ferrimagnetic.", "This is the lowest state found from 24 collinear starts. The list's distances and energies, per Fe or Co atom, are from rougher runs with fewer k-points, on the structure relaxed from parallel spins. With the two compared states relaxed and with the full k-points, the best other state lies 34 meV per Fe or Co atom higher. The list leaves out further states, from +123 up."]}}